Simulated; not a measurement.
{"formula": "NaLiHSiB3O8", "space_group": "P2_1/c", "property": "the elastic constants, and the bulk, shear and Young's moduli, in a hybrid", "method": {"name": "small strains in a hybrid, starting from the crystal as relaxed in B3LYP", "program": "dft", "run_in": "B3LYP", "as_run": ["The DFT code strained the relaxed crystal in B3LYP. Its stresses are corrected for a coarse k-mesh by runs of r²SCAN."], "in_general": "The crystal is strained slightly along each independent direction, in the hybrid that relaxed it and its own magnetic order. Each cell's atoms are relaxed on a coarse k-mesh, and r²SCAN's change of stress on a fine one corrects for that, except in a magnetic or correlated insulator, or where a strain nearly closes r²SCAN's gap. The moduli are Hill's means at 0 K. The DFT code relaxes the crystal and each strained cell's atoms, and gives the stresses. Our own scripts combine them and fit the constants."}, "notes": ["The DFT code strained the relaxed crystal in B3LYP. Its stresses are corrected for a coarse k-mesh by runs of r²SCAN."], "values": {"bulk_modulus_in_GPa": 55, "shear_modulus_in_GPa": 37, "Young's_modulus_in_GPa": 92}, "structure": {"cell": {"a": 6.826, "b": 13.896, "c": 7.786, "beta": 124.45}, "sites": [["Na", "4e", 0.0221, 0.0075, 0.2451], ["Li", "4e", 0.4635, 0.2034, 0.1196], ["H", "4e", 0.3144, 0.6149, 0.0692], ["Si", "4e", 0.0378, 0.7476, 0.7082], ["B", "4e", 0.2383, 0.1527, 0.6846], ["B", "4e", 0.3133, 0.6513, 0.5837], ["B", "4e", 0.4673, 0.0057, 0.7223], ["O", "4e", 0.039, 0.1552, 0.711], ["O", "4e", 0.123, 0.6595, 0.3618], ["O", "4e", 0.189, 0.2207, 0.5189], ["O", "4e", 0.254, 0.052, 0.624], ["O", "4e", 0.2654, 0.7146, 0.708], ["O", "4e", 0.3172, 0.5475, 0.6431], ["O", "4e", 0.4594, 0.1764, 0.878], ["O", "4e", 0.4687, 0.5918, 0.1817]], "relaxed_in": "B3LYP", "starting_structure": "a measured one from the Crystallography Open Database"}, "notes_on_the_results": {"notes": ["Elastic constants in GPa (atoms relaxed under strains of about 1%, x along a and y in the plane of a and b): C₁₁ = 126, C₁₂ = 24.2, C₁₃ = 10.6, C₂₂ = 105, C₂₃ = 37.1, C₃₃ = 128, C₄₄ = 31.3, C₅₅ = 45.8, C₆₆ = 28.1, C₁₅ = 4.7, C₂₅ = 3.6, C₃₅ = 13.9, C₄₆ = 10.7.", "A polycrystal, by Hill's mean: bulk modulus 55.3 GPa, shear modulus 37.4 GPa, Young's modulus 91.5 GPa, Poisson's ratio 0.22.", "Held at B3LYP's lattice and not its own, and with its atoms relaxed, r²SCAN gives a bulk modulus of 47.8 GPa and a shear modulus of 35.4 GPa."]}, "run_times": {"this_calculation": ["r²SCAN relaxation in a fixed cell for the elastic constants, 9 runs (60 atoms, 40 k-points): from 35 s (6 steps) to 95 s (7 steps) on 16 vCPUs, summing to 7.8 min.", "B3LYP relaxation in a fixed cell for the elastic constants, 8 runs (60 atoms, 6 k-points): from 36 s (5 steps) to 87 s (6 steps) on 16 vCPUs, summing to 8.5 min.", "r²SCAN single point for the elastic constants, 8 runs (60 atoms, 6 k-points): 20 to 23 s each on 4 vCPUs (AMD EPYC), summing to 2.9 min.", "r²SCAN single point for the elastic constants, 8 runs (60 atoms, 40 k-points): 10 to 37 s each on 16 vCPUs, summing to 2.2 min.", "Together these used 5.1 vCPU-hours."]}}